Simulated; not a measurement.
{"formula": "BaCa", "space_group": "Pmma", "property": "magnetic ground state among collinear orders", "method": {"name": "r²SCAN", "program": "dft", "known_error": "On metals with no moment on V to Ni or in an f shell in our tests, it told rightly whether a magnet has a net moment or is an antiferromagnet in 4 of 7, gave moments to 7 of 18 that have no magnetic order, and made weak magnets' moments several times too large. Its competing phases and elements may have used any of our builds. Put on one zero, their energies agreed within 0.13 meV per atom in nine of ten, but about one magnetic run in fifty ended in another state."}, "notes": ["The moments are spins alone, and a site's is that within a sphere whose radius is about 0.4 of its atom's shortest bond."], "caution": "Some of these results are doubtful; see the notes after them.", "structure": {"cell": {"a": 6.856, "b": 4.315, "c": 7.366}, "sites": [["Ba", "2e", 0.25, 0, 0.1778], ["Ca", "2f", 0.25, 0.5, 0.6619]], "relaxed_in": "r²SCAN", "starting_structure": "a calculated one from the Alexandria database"}, "values": {"magnetic_order": "ferromagnetic", "kind_of_order_is_decided_in_this_method": true, "net_moment_μB_per_formula_unit": 0.07, "magnetisation_T": 0.008, "site_moments_μB": {"Ca": -0.04}, "spin_polarisation_at_fermi_level_percent": -3, "list_of_orders": [{"order": "parallel spins", "energy_meV_per_magnetic_atom": 0}, {"order": "no moments", "energy_meV_per_magnetic_atom": 106}]}, "ground_state": {"method": "r²SCAN", "program": "dft", "energy_above_hull_meV_per_atom": 0}, "notes_on_the_results": {"notes": ["By their coarse meshes of k-points, the list's energies can be several meV off.", "The polarisation is averaged over about 0.1 eV, and is negative since it favours the minority spin.", "DFT often gives a metal weak moments that the real one lacks, so this one's may not be real.", "This is the lowest state found from seven collinear starts. The list's distances and energies, per Ca, are from rougher runs with fewer k-points, on the structure relaxed from parallel spins. With the two compared states relaxed and with the full k-points, the best other state lies 97 meV per Ca higher."]}}